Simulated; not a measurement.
{"formula": "Hf6FeIn2", "space_group": "P-62m", "property": "phonon-limited electrical resistivity", "method": {"name": "An attempt at harmonic phonons and their coupling to the electrons by linear response in r²SCAN, without spin–orbit coupling, and then at the Boltzmann equation, whose result our own script scales to the converged plasma energy", "program": "dft", "known_error": "In our tests it gave 0.35 to 1.6 times the measured resistivities of 37 compounds, and typically 0.85 times."}, "notes": ["Spin fluctuations are left out, and if they are strong here they would add to the resistivity.", "The remaining notes are on the crystal's structure and ground state.", "r²SCAN puts the magnetic metals Cr, Fe and Co too low in energy beside many of their compounds, so one that has been made can seem unstable, most of all where that element is among its competing phases.", "r²SCAN can give a metal moments that are too large, or that the real one lacks, and can choose the wrong order."], "caution": "Some of these results are doubtful; see the notes after them.", "values": {"resistivity_300K_microohm_cm": null}, "structure": {"cell": {"a": 8.038, "c": 3.354}, "sites": [["Hf", "3f", 0.3794, 0, 0], ["Hf", "3g", 0.7569, 0, 0.5], ["Fe", "1a", 0, 0, 0], ["In", "2d", "1/3", "2/3", 0.5]], "relaxed_in": "r²SCAN", "starting_structure": "a calculated one from the Alexandria database"}, "ground_state": {"method": "r²SCAN", "program": "dft", "energy_above_hull_meV_per_atom": 16, "magnetic_order": "antiferromagnetic"}, "notes_on_the_results": {"notes": ["No value is given. The ground state has moments, which a run in PBEsol didn't keep, and this calculation is of the crystal without them.", "The run's numbers follow all the same. They may be far off.", "The DFT code relaxed the crystal again in r²SCAN, where its volume is 0.4% smaller. Linear response gave its harmonic phonons and their coupling to the electrons, on a mesh that stands for a supercell 13 Å wide. The electrons' smearing of 0.4 eV, with which the phonons were calculated, can hide a weak charge-density wave. For the sums over the Fermi surface, the phonons and their coupling were interpolated onto a much denser mesh.", "By the Boltzmann equation, phonons give a perfect crystal 115 μΩ cm at 300 K, as the inverse of its mean conductivity. It is 299 in the plane of a and b, and 51.8 along c.", "Carriers, in r²SCAN: a plasma energy of 3.22 eV, 1.11 states per eV per atom at the Fermi level, and a root mean square speed of 0.27 × 10⁶ m/s. The plasma energy is a root mean square over directions. It is 1.97 in the plane of a and b, and 4.82 along c. The density of states is averaged over much less than 0.1 eV, and a mean over that range differs from it.", "Scattering: λ = 0.95, and λ_tr = 1.08 with each collision counted by how much it turns the current. Half of λ_tr comes from phonons under 8.6 meV. The lifetime, by Drude's formula, is 4.10 fs.", "In μΩ cm, the resistivity is 1207 λ_tr over the square of the plasma energy in eV, times 0.98 for how fully 300 K excites the phonons, and times 0.93 for the rest: the current favours the states that scatter least, and the bands change within kT of the Fermi level. With only the temperature and the phonons' excitation changed, as in Ziman's formula, it rises by 0.346% per K at 300 K, and falls to 23.7 μΩ cm at 77 K, where that formula errs high. Half of the resistivity at 77 K comes from phonons under 7.9 meV.", "The mean free path, weighted by the current, is 1.41 nm. That is so short that a real crystal's resistivity would begin to saturate, below this value. A square wire 8 nm wide along c, the best of three directions at right angles, would have 55.0 μΩ cm, if its walls scatter every electron diffusely. Wires in other directions may differ: in our two tests on cubic metals, they gave up to 7% more in NiAl, and about twice as much in ReO₃.", "By Drude's formula, the resistivity is scaled from the plasma energy on the Fermi surface's mesh to the converged one. The mean free path isn't scaled, and its change with the mesh isn't given. With an eighth of the points on the mesh for the Fermi surface, the resistivity comes out within 1%, and the wire's differs by 2%. The full mesh's density of states is within 3% of the converged one. The phonons' own mesh wasn't refined."]}, "run_times": {"this_property": ["r²SCAN single point, 2 runs (9 atoms): 18 s (63 k-points) and 44 s (540 k-points) on 4 vCPUs (Intel Xeon).", "r²SCAN relaxation (9 atoms, 275 k-points, 5 steps): 58 s on 4 vCPUs (Intel Xeon).", "r²SCAN DFPT electron–phonon coupling with its ground state, Boltzmann resistivity and Eliashberg equations (9 atoms, 128 k-points, 16-point q-mesh, 3,456-point fine k- and q-mesh): 14 min on 60 vCPUs (Intel Xeon).", "Together these used 14 vCPU-hours."]}}